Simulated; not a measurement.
{"formula": "SmHoNCl3", "space_group": "C2/m", "property": "orbital make-up of the electronic states", "method": {"name": "r²SCAN+rVV10, with Löwdin's projections of the states", "program": "our DFT code", "known_error": "In our tests on 61 crystals, our DFT code and VASP agreed within 0.05 eV on a centre and 1 point on a share nine times in ten, but another choice of orbitals often changes a share by 10 to 60% of itself, and typically moves a centre by 0.1 eV, or by 0.3 for an early metal's d and 0.7 for a metal's p."}, "notes": ["Our DFT code projects the states on free atoms' orbitals, made orthogonal by Löwdin's method, and our own script averages over energy, so counts and shares are approximate.", "A shell's centre is the mean energy of the middle 80% of its filled states, over all its element's atoms, and its marks are the means around their 10% and 90% points. Its count includes its share of the bonds, so a formally empty shell has one too.", "What a shell has below the lowest energy that is counted, as in the 2s bands of N, O and F, is left out, so its count can be short.", "Energies are from the valence-band top, and states are counted down to −12 eV. A shell may have gaps between its marks, so its centre is a mean and needn't be a level. Weight in a distant band can pull a mark far out, and the centre too.", "The shares of the highest filled and the lowest empty state are means over any states that are degenerate with them. Those within 0.3 eV can differ, since a flatter band nearby can outweigh that state.", "The rest of the states lies in shells that aren't named, such as most elements' outer s, or in no orbital, as between the atoms. Most metals' empty p shells aren't projected on, so their neighbours' counts and shares take in part of that weight.", "The d shells of Sm and Ho are wide enough to take in part of the neighbours' states, so their weight in the filled states can be too high.", "The remaining notes are on the crystal's structure and ground state.", "Sm and Ho are calculated as trivalent, with their 4f electrons held in the core, so those moments and levels are left out. Their PAW files are pslibrary's, regenerated with an added f projector that was set by agreement with VASP.", "Sm's empty 4f level may really lie below the conduction band, and narrow the gap.", "The gap in r²SCAN+rVV10 is usually too narrow, unless a real 4f level lies inside it."], "caution": "The crystal's structure or ground state is in some doubt; see the notes after the results.", "structure": {"cell": {"a": 15.362, "b": 3.866, "c": 10.398, "beta": 118.24}, "sites": [["Sm", "4i", 0.1363, 0, 0.2941], ["Ho", "4i", 0.4106, 0, 0.0478], ["N", "4i", 0.4263, 0, 0.8463], ["Cl", "4i", 0.0585, 0, 0.75], ["Cl", "4i", 0.2261, 0, 0.1102], ["Cl", "4i", 0.3416, 0, 0.4831]], "relaxed_in": "r²SCAN+rVV10", "starting_structure": "a calculated one from the Open Quantum Materials Database"}, "values": {"filled_shells": {"Sm 5d": {"electrons_per_atom": 1.5, "centre_eV": -2.8, "lower_mark_eV": -7.1, "upper_mark_eV": -0.8}, "Ho 5d": {"electrons_per_atom": 1.6, "centre_eV": -2.89, "lower_mark_eV": -8.0, "upper_mark_eV": -0.8}, "N 2p": {"electrons_per_atom": 4.1, "centre_eV": -1.11, "lower_mark_eV": -2.4, "upper_mark_eV": -0.5}, "Cl 3p": {"electrons_per_atom": 5.4, "centre_eV": -3.49, "lower_mark_eV": -4.7, "upper_mark_eV": -2.3}}, "shares_within_0.3_eV_of_the_valence_band_top_percent": {"N 2p": 78, "Ho 5d": 7, "Sm 5d": 6, "Cl 3p": 5, "the rest": 4}, "shares_within_0.3_eV_of_the_conduction_band_bottom_percent": {"Ho 5d": 50, "Sm 5d": 19, "Cl 3p": 14, "N 2p": 3, "the rest": 13}, "shares_of_the_highest_filled_state_percent": {"N 2p": 81, "Ho 5d": 7, "Cl 3p": 5, "Sm 5d": 4, "the rest": 4}, "shares_of_the_lowest_empty_state_percent": {"Ho 5d": 50, "Sm 5d": 20, "Cl 3p": 14, "N 2p": 2, "the rest": 15}}, "ground_state": {"method": "r²SCAN+rVV10", "program": "our DFT code", "energy_above_hull_meV_per_atom": 10, "magnetic_order_without_4f_moments": "none"}, "notes_on_the_results": {"notes": ["The remaining notes are on the crystal's structure and ground state.", "The crystal's strongest bonds, judged by their lengths, formed layers before its relaxation, and now form a three-dimensional network."]}, "run_times": {"this_property": ["Our DFT code, r²SCAN+rVV10 single point with density of states (12 atoms, 7×7×7 k-mesh, 15×15×15 k-mesh for the density of states): 3.0 min on 16 vCPUs (Intel Xeon)."]}}